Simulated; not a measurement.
{"formula": "BaBSe3", "space_group": "P2_1/c", "property": "band gap", "method": {"name": "HSE06, without phonons or spin–orbit coupling, but for the values that name the coupling", "program": "dft", "known_error": "In our tests on 150 semiconductors to which it gave 1 to 4 eV, HSE06 missed the measured gap by 0.3 eV on average, and was up to about 1 eV too narrow in ionic ones."}, "notes": ["Coordinates of k are in the reciprocal axes of the conventional cell."], "structure": {"cell": {"a": 8.208, "b": 6.921, "c": 12.024, "beta": 127.72}, "sites": [["Ba", "4e", 0.2249, 0.2126, 0.1441], ["B", "4e", 0.3131, 0.7169, 0.491], ["Se", "4e", 0.1463, 0.5212, 0.3539], ["Se", "4e", 0.2637, 0.7, 0.123], ["Se", "4e", 0.4386, 0.1655, 0.4836]], "relaxed_in": "r²SCAN+rVV10", "starting_structure": "a calculated one from the Alexandria database"}, "values": {"band_gap_eV": 2.11, "gap_type": "indirect", "valence_top_at": "Γ", "conduction_bottom_at": "zone-boundary point k = (0.5, 0, 0)", "least_direct_gap_eV": 2.19, "least_direct_gap_at": "Γ", "band_gap_with_spin_orbit_eV": 2.1}, "ground_state": {"method": "r²SCAN+rVV10", "program": "dft", "energy_above_hull_meV_per_atom": 59, "band_gap_eV": 1.53, "magnetic_order": "none"}, "notes_on_the_results": {"notes": ["The gap with spin–orbit coupling is HSE06's, less the 0.01 eV that the coupling takes from the gap in r²SCAN on this structure."]}, "run_times": {"this_property": ["HSE06 single point with band energies (20 atoms, 24 k-points, bands at 5 k-points): 33 s on 32 vCPUs (AMD EPYC).", "r²SCAN single point (20 atoms, 24 k-points): 12 s on 4 vCPUs (AMD EPYC).", "r²SCAN single point (20 atoms, 72 k-points): 14 s on 16 vCPUs (AMD EPYC).", "r²SCAN single point with band energies, 3 runs (20 atoms, 24 k-points): from 12 s (bands at 26 k-points) to 26 s (bands at 69 k-points) on 16 vCPUs (AMD EPYC), summing to 52 s.", "r²SCAN+SOC single point with band energies (20 atoms, 24 k-points, with a search for the band edges over many further k-points): 31 s on 16 vCPUs (AMD EPYC).", "Together these used 44 vCPU-minutes.", "Of these, the runs added for a study of the band edges with spin–orbit coupling (methods run: r²SCAN, r²SCAN+SOC) used 27 vCPU-minutes.", "A calculation may also rest on runs that weren't added for it."]}}